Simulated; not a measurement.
{"formula": "Hf7ZrO16", "space_group": "I-4m2", "property": "dielectric response", "method": {"name": "r²SCAN perturbation theory, at 0 K", "program": "dft", "known_error": "In our tests against measurements, in r²SCAN, electronic permittivities under 5, in transition metals' compounds, were typically 10% off (4 crystals), and static ones over 40 were from 6 to 130% too high, the largest worst (8, mostly measured at room temperature)."}, "notes": ["The indices and the reflectance, at normal incidence, hold well below the gap and above the vibrations, and the polarisability is by Clausius and Mossotti's relation. A single permittivity is a mean over directions, and the single index and the reflectance follow from the mean electronic permittivity. The principal indices are listed lowest first, and the birefringence is their spread.", "Tensors have x along a and y in the plane of a and b, and a Born tensor is that of the atom at its site's listed position, with a row for each direction of the field. An element's sites are numbered in the structure's order.", "The listed frequencies are harmonic, at Γ and transverse, with each degenerate set given once. Stability away from Γ wasn't calculated.", "The static permittivity is for a cell that keeps its shape, so it leaves out any part from a piezoelectric strain.", "The values leave out spin–orbit coupling.", "The remaining notes are on the crystal's structure and ground state.", "The gap in r²SCAN is typically 20 to 30% too narrow, by our tests."], "structure": {"cell": {"a": 7.16, "c": 10.412}, "sites": [["Hf", "2a", 0, 0, 0], ["Hf", "4f", 0, 0.5, 0.0005], ["Hf", "8h", 0.2501, 0.7501, 0.25], ["Zr", "2b", 0, 0, 0.5], ["O", "8i", 0.2484, 0, 0.152], ["O", "8i", 0.2504, 0, 0.9021], ["O", "8i", 0.2503, 0, 0.6521], ["O", "8i", 0.2515, 0, 0.4013]], "relaxed_in": "r²SCAN", "starting_structure": "an ordered model of a disordered alloy, made by putting other elements into a structure from the Materials Project or the Crystallography Open Database and relaxing it with the learned potential PET-OMat"}, "values": {"static_permittivity": 105, "electronic_permittivity": 4.77, "ionic_permittivity": 99.8, "refractive_index": 2.18, "principal_refractive_indices": [2.109, 2.22, 2.22], "birefringence": 0.111, "reflectance_below_the_gap": 0.138, "electronic_polarisability_Å3_per_formula_unit": 35.5, "static_permittivity_tensor": [[148, 0, 0], [0, 148, 0], [0, 0, 16.9]], "electronic_permittivity_tensor": [[4.93, 0, 0], [0, 4.93, 0], [0, 0, 4.45]], "born_charges_e": [{"site": "Hf1", "mean": 5.28, "tensor": [[5.51, 0, 0], [0, 5.51, 0], [0, 0, 4.8]]}, {"site": "Hf2", "mean": 5.28, "tensor": [[5.59, 0, 0], [0, 5.51, 0], [0, 0, 4.74]]}, {"site": "Hf3", "mean": 5.28, "tensor": [[5.51, -0.05, -0.02], [-0.05, 5.51, 0.02], [-0.02, 0.02, 4.81]]}, {"site": "Zr", "mean": 5.36, "tensor": [[5.61, 0, 0], [0, 5.61, 0], [0, 0, 4.84]]}, {"site": "O1", "mean": -2.65, "tensor": [[-2.05, 0, -0.01], [0, -3.48, 0], [0, 0, -2.4]]}, {"site": "O2", "mean": -2.63, "tensor": [[-3.45, 0, -0.01], [0, -2.07, 0], [0, 0, -2.38]]}, {"site": "O3", "mean": -2.63, "tensor": [[-2.07, 0, -0.01], [0, -3.43, 0], [-0.01, 0, -2.39]]}, {"site": "O4", "mean": -2.67, "tensor": [[-3.52, 0, 0.02], [0, -2.06, 0], [0.04, 0, -2.42]]}], "infrared_active_frequencies_cm-1": [64, 75, 91, 106, 116, 129, 145, 175, 205, 219, 239, 273, 321, 326, 340, 340, 386, 446, 457, 459, 463, 525, 527, 557, 586, 600, 607, 672, 695, 695], "permittivity_that_each_adds": [90.4, 0.02, 1.08, 0.29, 0.06, 0.0, 0.05, 0.05, 0.0, 0.02, 0.08, 0.02, 3.95, 0.0, 0.09, 0.0, 0.0, 0.0, 0.9, 0.0, 2.85, 0.0, 0.0, 0.0, 0.0, 0.0, 0.0, 0.0, 0.0, 0.0], "other_optical_frequencies_cm-1": [66, 85, 86, 113, 170, 178, 197, 267, 312, 323, 324, 338, 461, 526, 588, 589, 608, 660, 691, 731, 731], "highest_polar_longitudinal_frequency_cm-1": 727}, "ground_state": {"method": "r²SCAN", "program": "dft", "energy_above_hull_meV_per_atom": 45, "magnetic_order": "none"}, "notes_on_the_results": {"notes": ["Of the 99.8 that the ions add to the mean permittivity, 90.4 comes from the vibration at 64 cm⁻¹ (kinetic energy 89% O and 11% Hf). The polar vibrations' mean frequency, weighted by what each adds and taken over inverse squares, is 67 cm⁻¹.", "The lowest optical vibration's kinetic energy is 89% O and 11% Hf, and the highest one's 100% O."]}, "run_times": {"this_property": ["r²SCAN DFPT Γ-point phonons, permittivity and Born charges with their ground state (24 atoms, 75 k-points, 75-point k-mesh for the density and further k-points of its own for the field's response): 4.7 min on 4 vCPUs (AMD EPYC 9R45)."]}}